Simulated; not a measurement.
{"formula": "C15H12O7", "space_group": "P-1", "property": "electric field gradients and quadrupole couplings", "method": {"name": "r²SCAN+rVV10", "program": "dft", "known_error": "In our tests on 74 crystals, 83 quadrupole couplings of various elements lay typically 10% from the measured ones, and within 25% four times in five, though small ones can be far off."}, "notes": ["The gradients are for atoms at rest. Vzz is the tensor's principal value of largest size. A coupling is the size of eQVzz/h, for the isotope's tabulated quadrupole moment Q (Stone, IAEA, INDC(NDS)-0833, 2021). A site's number counts its element's sites in the structure's order.", "Our tests had no ²H. Where water or a CH₃, NH₃ or NH₄ group turns, a measured coupling is an average, and can be far smaller.", "The remaining notes are on the crystal's structure and ground state.", "In a crystal of molecules, the gap in r²SCAN+rVV10 was typically 35 to 45% narrower than by G₀W₀ in our tests."], "caution": "Some of these results are doubtful; see the notes after them.", "values": {"sites": {"C1": {"Vzz_1e21_V_per_m2": 2.44, "asymmetry": 0.7}, "C2": {"Vzz_1e21_V_per_m2": -3.81, "asymmetry": 0.59}, "C3": {"Vzz_1e21_V_per_m2": 0.9, "asymmetry": 0.92}, "C4": {"Vzz_1e21_V_per_m2": 3.87, "asymmetry": 0.47}, "C5": {"Vzz_1e21_V_per_m2": 3.78, "asymmetry": 0.42}, "C6": {"Vzz_1e21_V_per_m2": 3.83, "asymmetry": 0.06}, "C7": {"Vzz_1e21_V_per_m2": 3.31, "asymmetry": 0.91}, "C8": {"Vzz_1e21_V_per_m2": 3.53, "asymmetry": 0.16}, "C9": {"Vzz_1e21_V_per_m2": 1.73, "asymmetry": 0.31}, "C10": {"Vzz_1e21_V_per_m2": 4.69, "asymmetry": 0.26}, "C11": {"Vzz_1e21_V_per_m2": 1.67, "asymmetry": 0.28}, "C12": {"Vzz_1e21_V_per_m2": 5.64, "asymmetry": 0.05}, "C13": {"Vzz_1e21_V_per_m2": -3.59, "asymmetry": 0.4}, "C14": {"Vzz_1e21_V_per_m2": 0.61, "asymmetry": 0.12}, "C15": {"Vzz_1e21_V_per_m2": -3.8, "asymmetry": 0.15}, "H1": {"Vzz_1e21_V_per_m2": 2.92, "asymmetry": 0.03, "isotope": "2H", "quadrupole_coupling_size_MHz": 0.202, "highest_NQR_line_MHz": 0.153}, "H2": {"Vzz_1e21_V_per_m2": 2.78, "asymmetry": 0.05, "isotope": "2H", "quadrupole_coupling_size_MHz": 0.192, "highest_NQR_line_MHz": 0.146}, "H3": {"Vzz_1e21_V_per_m2": 2.85, "asymmetry": 0.04, "isotope": "2H", "quadrupole_coupling_size_MHz": 0.197, "highest_NQR_line_MHz": 0.15}, "H4": {"Vzz_1e21_V_per_m2": 2.64, "asymmetry": 0.05, "isotope": "2H", "quadrupole_coupling_size_MHz": 0.182, "highest_NQR_line_MHz": 0.139}, "H5": {"Vzz_1e21_V_per_m2": 2.9, "asymmetry": 0.08, "isotope": "2H", "quadrupole_coupling_size_MHz": 0.201, "highest_NQR_line_MHz": 0.154}, "H6": {"Vzz_1e21_V_per_m2": 2.56, "asymmetry": 0.06, "isotope": "2H", "quadrupole_coupling_size_MHz": 0.177, "highest_NQR_line_MHz": 0.135}, "H7": {"Vzz_1e21_V_per_m2": 2.76, "asymmetry": 0.09, "isotope": "2H", "quadrupole_coupling_size_MHz": 0.191, "highest_NQR_line_MHz": 0.147}, "H8": {"Vzz_1e21_V_per_m2": 2.88, "asymmetry": 0.08, "isotope": "2H", "quadrupole_coupling_size_MHz": 0.199, "highest_NQR_line_MHz": 0.153}, "H9": {"Vzz_1e21_V_per_m2": 2.82, "asymmetry": 0.01, "isotope": "2H", "quadrupole_coupling_size_MHz": 0.195, "highest_NQR_line_MHz": 0.146}, "H10": {"Vzz_1e21_V_per_m2": 2.91, "asymmetry": 0.17, "isotope": "2H", "quadrupole_coupling_size_MHz": 0.201, "highest_NQR_line_MHz": 0.159}, "H11": {"Vzz_1e21_V_per_m2": 2.77, "asymmetry": 0.07, "isotope": "2H", "quadrupole_coupling_size_MHz": 0.191, "highest_NQR_line_MHz": 0.147}, "H12": {"Vzz_1e21_V_per_m2": 2.7, "asymmetry": 0.08, "isotope": "2H", "quadrupole_coupling_size_MHz": 0.187, "highest_NQR_line_MHz": 0.144}, "O1": {"Vzz_1e21_V_per_m2": 15.3, "asymmetry": 0.62, "Vzz_axis": "at 39° to its shortest bond (to C)", "isotope": "17O", "quadrupole_coupling_size_MHz": 9.47, "highest_NQR_line_MHz": 2.67}, "O2": {"Vzz_1e21_V_per_m2": -15.0, "asymmetry": 0.03, "Vzz_axis": "at 89° to its shortest bond (to C)", "isotope": "17O", "quadrupole_coupling_size_MHz": 9.25, "highest_NQR_line_MHz": 2.78}, "O3": {"Vzz_1e21_V_per_m2": -15.9, "asymmetry": 0.03, "Vzz_axis": "at 88° to its shortest bond (to C)", "isotope": "17O", "quadrupole_coupling_size_MHz": 9.83, "highest_NQR_line_MHz": 2.95}, "O4": {"Vzz_1e21_V_per_m2": -14.2, "asymmetry": 0.02, "Vzz_axis": "at 88° to its shortest bond (to C)", "isotope": "17O", "quadrupole_coupling_size_MHz": 8.8, "highest_NQR_line_MHz": 2.64}, "O5": {"Vzz_1e21_V_per_m2": 15.1, "asymmetry": 0.25, "Vzz_axis": "at 32° to its shortest bond (to C)", "isotope": "17O", "quadrupole_coupling_size_MHz": 9.37, "highest_NQR_line_MHz": 2.78}, "O6": {"Vzz_1e21_V_per_m2": 17.4, "asymmetry": 0.9, "Vzz_axis": "at 35° to its shortest bond (to C)", "isotope": "17O", "quadrupole_coupling_size_MHz": 10.8, "highest_NQR_line_MHz": 2.89}, "O7": {"Vzz_1e21_V_per_m2": 13.6, "asymmetry": 0.5, "Vzz_axis": "at 51° to the line to its nearest atom, an H", "isotope": "17O", "quadrupole_coupling_size_MHz": 8.43, "highest_NQR_line_MHz": 2.42}}}, "structure": {"cell": {"a": 7.791, "b": 8.003, "c": 11.033, "alpha": 70.59, "beta": 85.03, "gamma": 79}, "sites": [["C", "2i", -0.0013, 0.1653, 0.3206], ["C", "2i", 0.1134, 0.9721, 0.6434], ["C", "2i", 0.1654, 0.8881, 0.1212], ["C", "2i", 0.1647, 0.0854, 0.3167], ["C", "2i", 0.1709, 0.8879, 0.3524], ["C", "2i", 0.1878, 0.348, 0.9206], ["C", "2i", 0.2488, 0.6008, 0.3037], ["C", "2i", 0.2542, 0.8042, 0.2494], ["C", "2i", 0.2573, 0.36, 0.0283], ["C", "2i", 0.2692, 0.8211, 0.0202], ["C", "2i", 0.2907, 0.2814, 0.8314], ["C", "2i", 0.3649, 0.3294, 0.4614], ["C", "2i", 0.4356, 0.3021, 0.0499], ["C", "2i", 0.4548, 0.762, 0.0404], ["C", "2i", 0.4686, 0.2296, 0.8508], ["H", "2i", 0.0518, 0.6934, 0.6985], ["H", "2i", 0.0325, 0.8614, 0.128], ["H", "2i", 0.0489, 0.3906, 0.9047], ["H", "2i", 0.157, 0.0344, 0.0906], ["H", "2i", 0.177, 0.4114, 0.0973], ["H", "2i", 0.2422, 0.8161, 0.4416], ["H", "2i", 0.2318, 0.303, 0.4767], ["H", "2i", 0.2349, 0.2721, 0.7477], ["H", "2i", 0.281, 0.1461, 0.294], ["H", "2i", 0.3732, 0.744, 0.8434], ["H", "2i", 0.4273, 0.3002, 0.552], ["H", "2i", 0.4413, 0.2531, 0.4038], ["O", "2i", 0.0074, 0.137, 0.6263], ["O", "2i", 0.1464, 0.5306, 0.2691], ["O", "2i", 0.1983, 0.8206, 0.9242], ["O", "2i", 0.2696, 0.9596, 0.6268], ["O", "2i", 0.3636, 0.5198, 0.3955], ["O", "2i", 0.4315, 0.8326, 0.2381], ["O", "2i", 0.5001, 0.3065, 0.1568]], "relaxed_in": "r²SCAN+rVV10", "starting_structure": "a measured one from the Crystallography Open Database"}, "ground_state": {"method": "r²SCAN+rVV10", "program": "dft", "energy_above_hull_meV_per_atom": 251, "magnetic_order": "none"}, "notes_on_the_results": {"notes": ["By Löwdin's projections, O1's p orbital along the axis of Vzz holds 1.27 electrons, and the two across it 1.71 each on average; O3's p orbital along the axis of Vzz holds 1.82 electrons, and the two across it 1.46 each on average; O6's p orbital along the axis of Vzz holds 1.25 electrons, and the two across it 1.72 each on average. These counts move charge from anions to cations, so they compare only between sites with like neighbours, and to about 0.03 electron. In our tests such counts followed large changes of a gradient, but not always those of about 10%.", "Where the asymmetry is near 1, Vzz's sign and axis say little."]}, "run_times": {"this_property": ["r²SCAN+rVV10 single point with electric field gradients (68 atoms, 75 k-points): 24 s on 16 vCPUs (AMD EPYC).", "r²SCAN+rVV10 single point (68 atoms, 75 k-points): 59 s on 16 vCPUs (Intel Xeon).", "Together these used 22 vCPU-minutes."]}}